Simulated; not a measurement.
{"formula": "YGaO3", "space_group": "P6_3/mmc", "property": "Seebeck coefficient against doping and temperature", "of": {"carriers": "electrons"}, "method": {"name": "Boltzmann equation at a constant relaxation time, on r²SCAN's bands with spin–orbit coupling", "program": "The DFT code and BoltzTraP2 26.3.1", "known_error": "In our only tests with gaps over 1 eV in r²SCAN, on three oxides and TiCoSb, whose gaps reach 2.2 eV, it fell short of all 14 measured coefficients, typically by a third. Our checks add no k-points between the lines that a note describes, so a value can occasionally be off by several times what they show, above all where many bands cross near an edge, as in a supercell."}, "notes": ["Each mass is that of one parabolic band with as many electrons and the same conductivity or Seebeck coefficient.", "The values without an axis are for grains of all orientations side by side.", "While one sign of carrier conducts, the coefficient depends on how the relaxation time changes with energy, and not on its length. The second set of values has scattering in proportion to the density of states, which in doped crystals missed measurements by more, nearly always falling short, and sometimes had the wrong sign.", "The highest power factor is sought among the dopings of 10¹⁷ to 10²¹ per cm³ that give the coefficient the carriers' own sign, and leave the Fermi level within 0.5 eV of the gap.", "Doping only moves the Fermi level in the static crystal's bands, which is crude at 10²¹ per cm³. Phonon drag and polarons are left out, and whether the crystal can be so doped or so heated isn't calculated.", "The remaining notes are on the crystal's structure and ground state.", "Another structure of this formula, one from the Materials Project in space group P6_3cm, lies 18 meV per atom below the crystal.", "The gap in r²SCAN is typically 20 to 30% too narrow, by our tests."], "caution": "The crystal's structure or ground state is in some doubt; see the notes after the results.", "structure": {"cell": {"a": 3.52, "c": 11.52}, "sites": [["Y", "2a", 0, 0, 0], ["Ga", "2c", "1/3", "2/3", 0.25], ["O", "2b", 0, 0, 0.25], ["O", "4f", "1/3", "2/3", 0.0871]], "relaxed_in": "r²SCAN", "starting_structure": "a calculated one from the Alexandria database"}, "values": {"net_doping_per_cm3": [1e+18, 1e+19, 1e+20, 1e+21], "seebeck_coefficient_microvolt_per_K": {"300 K": [-368, -181, -53, null], "600 K": [-458, -264, -100, null], "900 K": [-512, -316, -139, null]}, "seebeck_coefficient_with_scattering_by_density_of_states_microvolt_per_K": {"300 K": [-322, -141, -31, null], "600 K": [-409, -217, -64, null], "900 K": [-460, -265, -95, null]}, "seebeck_coefficient_by_axis_microvolt_per_K": {"a": {"300 K": [-368, -181, -53, null], "600 K": [-459, -265, -101, null], "900 K": [-513, -317, -140, null]}, "c": {"300 K": [-367, null, null, null], "600 K": [-456, -262, -99, null], "900 K": [-510, -314, -136, null]}}, "conductivity_over_relaxation_time_1e18_per_ohm_m_s": {"300 K": [0.074, 0.73, 6.8, null], "600 K": [0.071, 0.7, 6.6, null], "900 K": [0.068, 0.68, 6.4, null]}, "conductivity_over_relaxation_time_by_axis_1e18_per_ohm_m_s": {"a": {"300 K": [0.077, 0.77, 7.2, null], "600 K": [0.075, 0.74, 7.0, null], "900 K": [0.072, 0.72, 6.9, null]}, "c": {"300 K": [0.066, null, null, null], "600 K": [0.063, 0.62, 5.8, null], "900 K": [0.06, 0.6, 5.6, null]}}, "fermi_level_above_the_conduction_band_bottom_eV": {"300 K": [-0.04, 0.03, 0.2, null], "600 K": [-0.15, -0.02, 0.19, null], "900 K": [-0.27, -0.08, 0.16, null]}, "conductivity_mass_in_electron_masses": {"300 K": [0.38, 0.39, 0.42, null], "600 K": [0.4, 0.4, 0.43, null], "900 K": [0.41, 0.42, 0.44, null]}, "seebeck_mass_in_electron_masses": {"300 K": [0.37, 0.38, 0.39, null], "600 K": [0.38, 0.38, 0.39, null], "900 K": [0.39, 0.39, 0.39, null]}, "highest_power_factor_over_relaxation_time_1e10_W_per_m_K2_s": {"300 K": 2.5, "600 K": 7.0, "900 K": 12}, "doping_at_that_power_factor_per_cm3": {"300 K": 2e+19, "600 K": 6e+19, "900 K": 1e+20}, "seebeck_coefficient_at_that_power_factor_microvolt_per_K": {"300 K": -135, "600 K": -135, "900 K": -136}, "gap_of_these_bands_eV": 3.29}, "ground_state": {"method": "r²SCAN", "program": "dft", "energy_above_hull_meV_per_atom": 56, "magnetic_order": "none"}, "notes_on_the_results": {"notes": ["The bands have a gap of 3.29 eV, against a gap of 3.29 eV without spin–orbit coupling.", "Within 0.3 eV of their bottom, the conduction bands have minima at Γ (one valley).", "The sums count the calculated bands' states within 1.2 eV of the band edges, with BoltzTraP2's limit on the Fermi function's argument (fd._FD_XMAX) set to 60. For the second set, our script finds the mean squared velocity at each energy in bins of 0.005 meV, on up to eight randomly shifted k-meshes.", "BoltzTraP2 interpolated the bands from 198 k-points that symmetry leaves distinct, and misses further points near the edges by about 2 meV. The crystal's lattice planes lie up to 11.5 Å apart, so each k-point near a band edge was put on a line of 16 across the zone, at right angles to those planes. As a check, the sums were repeated with lines of half as many, and with a Fourier series that is smoother from one line to the next, each time with other random shifts. That changes the given tables of Seebeck coefficients and conductivities by 5% or less, with a coefficient's size taken as at least 86 μV/K and at most 500. Any that it changes by over 5%, or doesn't give, is null, as is an axis's coefficient wherever its conductivity is. So is any mass or power factor that rests on one, or itself changes by over 10%, or whose best doping isn't settled.", "A Seebeck coefficient is also null where the Fermi level would lie over 0.5 eV beyond the gap, which wasn't calculated.", "The remaining notes are on the crystal's structure and ground state.", "Another structure of this formula, one built by analogy in space group Pnma, lies 25 meV per atom below the crystal."]}, "run_times": {"this_property": ["r²SCAN+SOC single point with band energies, 2 runs (10 atoms, 98 k-points): 8 s (bands at 48 k-points) and 14 s (bands at 66 k-points) on 16 vCPUs.", "r²SCAN+SOC single point with band energies (10 atoms, 98 k-points, bands at 130 k-points): 33 s on 4 vCPUs (Intel Xeon).", "BoltzTraP2, band interpolation and Boltzmann transport, 3 runs (10 atoms, 8 bands): from 19 s (198 irreducible k-points) to 22 s (110 irreducible k-points) on 4 vCPUs (AMD EPYC), summing to 60 s.", "BoltzTraP2, band interpolation and search for valleys (10 atoms, 8 bands, 74 irreducible k-points): 2 s on 4 vCPUs (AMD EPYC).", "Together these used 12 vCPU-minutes."]}}